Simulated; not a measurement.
{"formula": "Zr8Zn", "space_group": "I4/mmm", "property": "relaxed structure and formation energy", "method": {"name": "r²SCAN", "program": "dft", "known_error": "On alloys and other crystals with few anions or none in our tests, it missed measured formation enthalpies by 0.05 eV per atom and volumes by 1.5% on average. Its competing phases and elements may have used any of our builds. Put on one zero, their energies agreed within 0.13 meV per atom in nine of ten, but about one magnetic run in fifty ended in another state."}, "notes": ["A learned potential took the relaxation's first steps, and DFT finished it. No distortion of lower symmetry was looked for, except any that an order of spins or orbitals brings, so the crystal may be unstable against one.", "The hull is built from a list of measured and predicted phases of these elements, in the same method. Most of those were relaxed by a learned potential and then loosely by DFT, which in a few left the potential's cell as it was.", "In our tests the cohesive energies of 22 transition metals missed by 0.4 eV per atom on average, and a compound carries its elements' errors in proportion.", "The states at the Fermi level are averaged over about 0.1 eV.", "A label such as Zr1 counts that element's sites, in the structure's order.", "The formation energy is relative to ω-Zr (lower in r²SCAN than its usual form) and hcp Zn.", "Our list of phases has no other structure of this formula, so none was compared."], "values": {"formation_energy_eV_per_atom": 0.0, "energy_above_hull_meV_per_atom": 72, "cohesive_energy_eV_per_atom": 5.22, "band_gap_eV": 0.0, "states_at_fermi_level_per_eV_per_atom": 1.07, "unenhanced_sommerfeld_coefficient_mJ_per_K2_per_mol_of_atoms": 2.53, "density_g_per_cm3": 6.61, "volume_Å3_per_atom": 22.19, "magnetic_order": "none", "dimensions_of_bonding": 3, "is_polar": false, "nearest_neighbours_Å": {"Zr–Zn": 3.1, "Zr–Zr": 3.12}, "neighbours": {"Zr1": "2 Zn at 3.10 Å and 10 Zr at 3.12 to 3.24 Å [cuboctahedron]", "Zr2": "11 Zr (4 at 3.12, 4 at 3.14 and 3 at 3.24 Å) and 1 Zn at 3.20 Å [cuboctahedron]", "Zn": "12 Zr (8 at 3.10 and 4 at 3.20 Å) [cuboctahedron]"}, "lowest_mixture_of_other_formulas": [{"formula": "Zr", "share_of_atoms": 0.778}, {"formula": "ZrZn", "space_group": "Pm-3m", "share_of_atoms": 0.222, "formation_energy_eV_per_atom": -0.322, "structure_is_from": "the Materials Project"}], "energy_above_that_mixture_meV_per_atom": 72}, "structure": {"cell": {"a": 9.632, "c": 4.306}, "sites": [["Zr", "8h", 0.3366, 0.3366, 0], ["Zr", "8i", 0.3318, 0, 0], ["Zn", "2a", 0, 0, 0]], "relaxed_in": "r²SCAN", "before_relaxation": {"source": "a calculated one from the Alexandria database", "space_group": "I4/mmm", "cell": {"a": 9.633, "c": 4.317}, "sites": [["Zr", "8h", 0.3361, 0.3361, 0], ["Zr", "8i", 0.3315, 0, 0], ["Zn", "2a", 0, 0, 0]]}}, "notes_on_the_results": {"notes": ["No lower state came from starting with parallel or opposed spins."]}, "run_times": {"relaxation_and_ground_state": ["The learned potential PET-MAD, first guess at the structure, which DFT may not use (9 atoms): 20 s on 4 vCPUs (Intel Xeon).", "r²SCAN single point, 16 runs: from 8 s (9 atoms, 160 k-points, light settings) to 48 s (9 atoms, 160 k-points, spin-polarised, light settings) on 4 vCPUs (AMD EPYC), summing to 6.0 min.", "r²SCAN single point, 2 runs (18 atoms, 80 k-points, spin-polarised, light settings): 9 s each on 16 vCPUs (AMD EPYC).", "r²SCAN relaxation (9 atoms, 192 k-points, 6 steps): 22 s on 4 vCPUs (AMD EPYC).", "r²SCAN single point with band energies (9 atoms, 320 k-points, bands at 129 k-points): 11 s on 16 vCPUs (AMD EPYC).", "Together these used 34 vCPU-minutes."]}}